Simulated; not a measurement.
{"what": "The passage of one Ga atom through monolayer 1T-PtS₂ with no defect.", "series": ["Metals through monolayer 1T-PtS₂ with no defect (the metal changes)", "Ga through openings in monolayer 1T-PtS₂ (the opening changes)", "Ga through sheets with no defect (the sheet changes)"], "method": "Plane-wave PAW DFT in our DFT code, with a smooth cutoff about 570 eV, Gaussian smearing of 0.01 eV, a dipole correction and a search for lower electronic states at each minimum and top. Structures, and every value that names no other method, are from r²SCAN+rVV10 on Γ alone, at its own lattice constant. The values of HSE06+rVV10, rev-vdW-DF2, RPBE are single points at those structures, and not their own minima or saddles. HSE06's rVV10 has our DFT code's own fitted damping. RPBE has no dispersion. Each value under energies includes the change that r²SCAN+rVV10 gave on a Γ-centred 3×3 k-mesh. The periodic cell is neutral, with one guest, and the sheet free-standing, with no substrate, metal film or field. Energies are static, with no zero-point or thermal terms, and with collinear spin and no spin–orbit coupling.", "search": "The learned potential PET-MAD-S 1.6 proposed the structures: it dropped the atom on up to ten spots of each face (or of one, where they're alike) and put it at 16 random places in the sheet, all within 2.4 Å of the cell's middle, and relaxed 10 ways through, of which 1 had its minima relaxed in DFT. The minima and tops given here were then relaxed in r²SCAN+rVV10, with every atom free and the cell fixed, the tops by a climbing elastic band. The atom was also dropped on any of the usual sites that those lacked in r²SCAN+rVV10 itself. The path is the lowest over all those hops, which may be joined through copies by symmetry. Hops that looked far lower than the highest weren't climbed. No search was made for a path on which one of the sheet's atoms goes on in the guest's place, so a lower route may exist.", "lab_check": "The barriers are unchecked, as we found no measured one for a metal's passage through a known opening. Against related measurements, mostly on supported sheets or bulk crystals, r²SCAN+rVV10 missed two of our marks. Taking a top under the free atom's energy plus 0.3 eV as passable, it gave 4 of 5 reported outcomes (3 of them inferred with DFT's help), but not the only one that was blocked, Au at bilayer silica. For K on graphene it gave a binding 46% (0.46 eV) stronger, and a height just over 7% lower, than those on graphite, against marks of 25% and 7%. It met our marks on 6 bond lengths in graphene's holes (1.2% off on average; 4 are EXAFS fits of N-doped carbon powders) and on adatoms' sites and magnetism (5 of 6 right, but not Co's site).", "known_errors": "The search can miss a lower path or minimum. A second one, with other random starts and twice the effort, moved 5 of 58 random cases' barriers by over 0.1 eV: one down by 0.4 eV (53%), and four up by 8 to 14%. Another learned potential led DFT to a barrier over 0.1 eV lower in 2 of 27 (by 4 to 5%), and to such a deeper minimum in 1 of 28 (by 7% of its binding). Cells about twice as large moved 10 barriers by 0.05 eV on average (1.5% of their mean, but 45% of the smallest), and their binding energies by up to 7%, though the cases that depend most on the k-mesh weren't among them. In 4 cases VASP, on the same structures, differed by up to 0.02 eV in the barrier (at most 8%) and up to 0.13 eV in the binding energy (29% of that one).", "definitions": "A minimum counts if the guest has pulled none of the sheet's atoms from its place, or else only where no other was found. A landing is the lowest such one that an atom dropped from that side relaxed into, which can lie within the sheet, or at which the proposed paths stopped at over 1.8 Å from the middle on that side, if the way from there has the same top. A barrier is the path's top over that landing, so it leaves out the energy to get away again afterwards. The binding energy is the free atom's and the empty sheet's, less that of the deepest minimum that counts, which needn't lie on the path. A height is over the sheet's middle plane, as that lies about the atom. The solid metal is α-Ga.", "empty_sheet": {"cell": "Pt16S32", "unstrained_lattice_constant_A": 3.524, "faces_are_alike": true, "widest_straight_channel_radius_to_the_nuclei_A": 1.16, "cell_moment_muB": {"r²SCAN+rVV10": 0.0, "HSE06+rVV10": 0.0, "rev-vdW-DF2": 0.0, "RPBE": 0.0}, "highest_filled_and_lowest_empty_level_from_the_upper_vacuum_eV": {"r²SCAN+rVV10": [-6.82, -4.58], "HSE06+rVV10": [-7.11, -4.36]}}, "free_atom_moment_muB": {"r²SCAN+rVV10": 1.0, "HSE06+rVV10": 1.0, "rev-vdW-DF2": 1.0, "RPBE": 1.0}, "outcome": "A trap lies on the path, out of which the atom has to climb about 3.6 eV in r²SCAN+rVV10, more than the barrier from above. In its deepest minimum the guest has taken the site of one Pt, which it has pushed 1.5 Å away. That minimum still counts, as that atom keeps at least half of its bonds.", "energies": {"barrier_from_above_eV": {"r²SCAN+rVV10": 2.4, "HSE06+rVV10": 2.39, "rev-vdW-DF2": 2.76, "RPBE": 2.8}, "binding_energy_eV": {"r²SCAN+rVV10": 3.02, "HSE06+rVV10": 2.88, "rev-vdW-DF2": 2.55, "RPBE": 2.09}, "top_over_the_free_atom_eV": {"r²SCAN+rVV10": 0.6, "HSE06+rVV10": 0.66, "rev-vdW-DF2": 0.98, "RPBE": 1.54}, "top_over_the_deepest_minimum_eV": {"r²SCAN+rVV10": 3.62, "HSE06+rVV10": 3.54, "rev-vdW-DF2": 3.53, "RPBE": 3.63}, "deepest_minimum_over_the_solid_metal_eV": {"r²SCAN+rVV10": 0.01}, "top_over_the_solid_metal_eV": {"r²SCAN+rVV10": 3.63}}, "agreement": {"barrier_from_above": "The 4 functionals span 0.41 eV (17% of r²SCAN+rVV10's value), and agree on the sign.", "binding_energy": "The 4 functionals span 0.93 eV (31% of r²SCAN+rVV10's value), and agree on the sign.", "top_over_the_free_atom": "The 4 functionals span 0.94 eV (157% of r²SCAN+rVV10's value), and agree on the sign."}, "landing_from_above": {"height_A": 3.08, "nearest_neighbours_A": {"S": [2.61, 2.62], "Pt": [3.11]}, "guest_hirshfeld_moment_muB": 0.08, "guest_bader_charge_e": 0.64, "largest_move_of_a_sheet_atom_A": 0.06, "cell_moment_muB": {"r²SCAN+rVV10": 1.0, "HSE06+rVV10": 1.0, "rev-vdW-DF2": 1.0, "RPBE": 1.0}, "about_the_moments": "On the finer k-mesh r²SCAN+rVV10 gives the cell 0.78 μB, so these moments, and the splitting of any levels, come partly from the coarser one.", "highest_filled_and_lowest_empty_level_from_the_upper_vacuum_eV": {"r²SCAN+rVV10": [-4.71, -4.45], "HSE06+rVV10": [-4.78, -4.21]}}, "deepest_minimum": {"height_A": 0.88, "nearest_neighbours_A": {"S": [2.27, 2.28, 2.28], "Pt": [2.4]}, "guest_hirshfeld_moment_muB": 0.01, "guest_bader_charge_e": 1.25, "sheet_bonds_opened": ["Pt–S from 2.39 to 3.57 Å", "Pt–S from 2.39 to 3.73 Å", "Pt–S from 2.39 to 3.73 Å"], "largest_move_of_a_sheet_atom_A": 1.51, "cell_moment_muB": {"r²SCAN+rVV10": 1.0, "HSE06+rVV10": 1.0, "rev-vdW-DF2": 1.0, "RPBE": 1.0}, "highest_filled_and_lowest_empty_level_from_the_upper_vacuum_eV": {"r²SCAN+rVV10": [-5.83, -5.24], "HSE06+rVV10": [-6.16, -4.99]}}, "top_of_the_path": {"height_A": 0.41, "nearest_neighbours_A": {"S": [2.29, 2.29], "Pt": [2.29, 2.33, 2.66]}, "guest_hirshfeld_moment_muB": 0.02, "guest_bader_charge_e": 1.25, "sheet_bonds_opened": ["Pt–S from 2.39 to 3.63 Å", "Pt–S from 2.39 to 3.70 Å"], "largest_move_of_a_sheet_atom_A": 0.73, "cell_moment_muB": {"r²SCAN+rVV10": 1.0, "HSE06+rVV10": 1.0, "rev-vdW-DF2": 1.0, "RPBE": 1.0}, "highest_filled_and_lowest_empty_level_from_the_upper_vacuum_eV": {"r²SCAN+rVV10": [-5.72, -5.55], "HSE06+rVV10": [-6.04, -5.43]}, "energy_of_bending_the_sheet_alone_eV": 4.99}, "path": {"about": "From above to below, in r²SCAN+rVV10, without the finer mesh. Energies count from the landing from above, and the images' include the smearing's entropy.", "steps": [{"minimum_eV": 0.0, "height_A": 3.08, "nearest_neighbours_A": {"S": [2.61, 2.62], "Pt": [3.11]}}, {"hop": "climbed", "top_eV": 0.79, "images_height_A": [3.08, 2.67, 2.07, 1.72, 1.62, 0.88], "images_eV": [0.0, 0.23, 0.79, -0.61, -1.19, -1.22], "images_cell_moment_muB": [1.0, 1.0, 1.0, 1.0, 1.0, 1.0]}, {"minimum_eV": -1.22, "height_A": 0.88, "nearest_neighbours_A": {"S": [2.27, 2.28, 2.28], "Pt": [2.4]}}, {"hop": "climbed", "top_eV": 2.36, "images_height_A": [0.88, 0.99, 0.41, -0.82, -1.29, -2.07, -2.92, -1.92, -0.88], "images_eV": [-1.22, 0.65, 2.36, 2.04, -0.53, 0.58, 0.06, 0.35, -1.22], "images_cell_moment_muB": [1.0, 1.0, 1.0, 1.0, 1.0, 1.0, 1.0, 1.0, 1.0], "its_dips_relaxed": [{"minimum_eV": -1.22, "height_A": -0.88, "nearest_neighbours_A": {"S": [2.27, 2.28, 2.28], "Pt": [2.4]}}, {"minimum_eV": 0.06, "height_A": -2.93, "nearest_neighbours_A": {"S": [2.62, 2.7, 2.7], "Pt": [2.96]}}]}, {"minimum_eV": -1.22, "height_A": -0.88, "nearest_neighbours_A": {"S": [2.27, 2.28, 2.28], "Pt": [2.4]}}, {"hop": "climbed", "top_eV": 0.79, "images_height_A": [-0.88, -1.61, -1.76, -2.07, -2.64, -3.08], "images_eV": [-1.22, -1.19, -0.33, 0.79, 0.27, 0.0], "images_cell_moment_muB": [1.0, 1.0, 1.0, 1.0, 1.0, 1.0]}, {"minimum_eV": 0.0, "height_A": -3.08, "nearest_neighbours_A": {"S": [2.61, 2.62], "Pt": [3.11]}}]}, "structures": {"about": "Cartesian positions in Å, from r²SCAN+rVV10, of the guest and of 24 of the sheet's atoms about its way.", "cell": [[14.094, 0.0, 0.0], [-7.047, 12.206, 0.0], [0.0, 0.0, 16.0]], "empty": ["Pt -0.88 1.53 0.00", "S 0.88 0.51 1.25", "S -0.88 -0.51 -1.25", "Pt -2.64 4.58 0.00", "S -0.88 3.56 1.25", "S -2.64 2.54 -1.25", "Pt 0.88 -1.53 0.00", "S 2.64 -2.54 1.25", "S 0.88 -3.56 -1.25", "Pt 2.64 1.53 0.00", "S 4.40 0.51 1.25", "S 2.64 -0.51 -1.25", "Pt 0.88 4.58 0.00", "S 2.64 3.56 1.25", "S 0.88 2.54 -1.25", "Pt 4.40 -1.53 0.00", "S -4.40 -2.54 1.25", "Pt -4.40 1.53 0.00", "S -2.64 0.51 1.25", "S -4.40 -0.51 -1.25", "Pt -0.88 -4.58 0.00", "Pt -2.64 -1.53 0.00", "S -0.88 -2.54 1.25", "S -2.64 -3.56 -1.25"], "landing_from_above": ["Ga -0.89 1.27 3.09", "Pt -0.88 1.53 -0.01", "S 0.85 0.49 1.29", "S -0.88 -0.51 -1.25", "Pt -2.66 4.57 0.00", "S -0.88 3.56 1.27", "S -2.63 2.54 -1.26", "Pt 0.88 -1.54 0.01", "S 2.64 -2.55 1.25", "S 0.88 -3.55 -1.24", "Pt 2.65 1.53 -0.01", "S 4.41 0.52 1.24", "S 2.64 -0.51 -1.24", "Pt 0.89 4.57 0.00", "S 2.66 3.56 1.24", "S 0.87 2.54 -1.26", "Pt 4.41 -1.53 0.01", "S -4.41 -2.55 1.25", "Pt -4.42 1.53 -0.01", "S -2.61 0.49 1.29", "S -4.40 -0.51 -1.24", "Pt -0.88 -4.58 -0.01", "Pt -2.64 -1.53 0.01", "S -0.88 -2.54 1.27", "S -2.64 -3.55 -1.24"], "deepest_minimum": ["Ga -0.87 1.52 0.90", "Pt -0.72 1.44 -1.50", "S 1.04 0.42 1.43", "S -0.98 -0.82 -1.43", "Pt -2.63 4.56 0.03", "S -0.87 3.73 1.44", "S -2.74 2.60 -1.36", "Pt 0.85 -1.53 0.01", "S 2.62 -2.54 1.26", "S 0.87 -3.55 -1.23", "Pt 2.63 1.55 0.01", "S 4.39 0.52 1.26", "S 2.61 -0.49 -1.24", "Pt 0.90 4.62 0.06", "S 2.66 3.57 1.28", "S 1.11 2.79 -1.43", "Pt 4.39 -1.52 0.02", "S -4.44 -2.53 1.34", "Pt -4.38 1.52 0.03", "S -2.79 0.41 1.44", "S -4.41 -0.53 -1.20", "Pt -0.89 -4.59 0.02", "Pt -2.67 -1.56 0.06", "S -0.88 -2.56 1.28", "S -2.67 -3.56 -1.19"], "top_of_the_path": ["Ga -0.45 -0.23 0.40", "Pt -1.15 1.86 -0.36", "S 1.29 0.26 1.80", "S -1.33 -0.21 -1.72", "Pt -2.68 4.60 -0.14", "S -0.93 3.59 1.13", "S -3.02 2.74 -1.63", "Pt 1.21 -1.81 0.44", "S 3.13 -2.86 1.62", "S 0.98 -3.52 -1.08", "Pt 2.64 1.45 0.18", "S 4.49 0.48 1.37", "S 2.69 -0.65 -0.97", "Pt 0.91 4.58 -0.02", "S 2.63 3.57 1.29", "S 0.92 2.50 -1.20", "Pt 4.52 -1.59 0.16", "S -4.35 -2.52 1.21", "Pt -4.53 1.59 -0.20", "S -2.78 0.63 1.13", "S -4.51 -0.48 -1.40", "Pt -0.87 -4.55 0.01", "Pt -2.74 -1.45 -0.14", "S -0.95 -2.54 1.36", "S -2.62 -3.53 -1.28"]}, "run_times": ["relaxation with r²SCAN+rVV10 in our DFT code (3 atoms): 8 s on 8 vCPUs (AMD EPYC).", "starting structures, relaxed by the learned potential PET-MAD-S 1.6 (48 atoms): 29 s on 4 vCPUs (AMD EPYC).", "r²SCAN+rVV10 relaxations in our DFT code, with searches for lower electronic states, 9 runs (48 to 49 atoms): 41 to 564 s each on 16 vCPUs (AMD EPYC, Intel Xeon).", "a search for resting places and paths, by the learned potential PET-MAD-S 1.6 (49 atoms): 832 s on 8 vCPUs (Intel Xeon).", "r²SCAN+rVV10 climbing elastic band in our DFT code, with a search for lower electronic states at its top, 3 runs (49 atoms): 975 to 1,596 s each on 16 vCPUs (AMD EPYC, Intel Xeon).", "single points in our DFT code, with searches for lower electronic states, by r²SCAN+rVV10, rev-vdW-DF2, RPBE, 5 runs (1 to 49 atoms): 194 to 1,177 s each on 16 vCPUs (AMD EPYC, Intel Xeon).", "HSE06+rVV10 single point in our DFT code, started from r²SCAN+rVV10's, with searches for lower electronic states, 4 runs (48 to 49 atoms): 22 to 42 s each on one H100.", "single points in our DFT code, with searches for lower electronic states, by r²SCAN+rVV10 (48 atoms): 302 s on 16 vCPUs (Intel Xeon).", "HSE06+rVV10 single point in our DFT code, started from r²SCAN+rVV10's, with searches for lower electronic states (1 atoms): 26 s on one H200.", "r²SCAN+rVV10 relaxation of the solid metal in our DFT code (4 atoms): 20 s on 8 vCPUs (AMD EPYC)."]}